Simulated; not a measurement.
{"formula": "Cu3MnS4", "space_group": "I-42m", "property": "plasma frequency and Fermi velocity", "method": {"name": "r²SCAN", "program": "The DFT code and BoltzTraP2 26.3.1", "known_error": "In our tests on 28 metals, its plasma frequencies missed the measured ones by 13% in the median and were mostly too high, most of all in the magnets Fe and FeSn, at 1.7 and 2.6 times the measured."}, "notes": ["BoltzTraP2 interpolated the bands from 2266 irreducible k-points. The sums over the Fermi surface are at 300 K, without spin–orbit coupling. The plasma frequency is Drude's, unscreened. All electrons are taken to have one mean free path λ, which isn't calculated. Correlations that make electrons heavier are left out.", "These are the figures of the magnetic order that is given, and can change much with that order.", "The remaining notes are on the crystal's structure and ground state.", "Without a U, r²SCAN can turn an insulating sulfide or selenide with moments into a metal, as r²SCAN did GaV₄S₈ in our tests, though most such metals had no gap in HSE06 either.", "r²SCAN can give a metal moments that are too large, or that the real one lacks, and can choose the wrong order."], "caution": "The crystal's structure or ground state is in some doubt; see the notes after the results.", "structure": {"cell": {"a": 5.235, "c": 10.406}, "sites": [["Cu", "2a", 0, 0, 0], ["Cu", "4d", 0, 0.5, 0.25], ["Mn", "2b", 0, 0, 0.5], ["S", "8i", 0.2496, 0.2496, 0.3748]], "relaxed_in": "r²SCAN", "starting_structure": "a calculated one from the Alexandria database"}, "values": {"plasma_frequency_eV": 3.92, "rms_fermi_velocity_1e5_m_per_s": 4.83, "resistivity_times_mean_free_path_1e-16_ohm_m2": 16.2, "lowest_plasma_frequency_eV": 3.84, "highest_plasma_frequency_eV": 3.97, "resistivity_times_mean_free_path_along_best_axis_1e-16_ohm_m2": 15.8, "resistivity_times_mean_free_path_along_worst_axis_1e-16_ohm_m2": 17.2, "spin_polarisation_of_current_percent": 100}, "ground_state": {"method": "r²SCAN", "program": "dft", "energy_above_hull_meV_per_atom": 15, "magnetic_order": "ferrimagnetic"}, "notes_on_the_results": {"notes": ["The plasma frequency is 3.97 eV in the ab plane and 3.84 along c, with a root mean square of 3.92.", "The resistivity times λ is 15.8 × 10⁻¹⁶ Ω m² in the ab plane and 17.2 along c, with a harmonic mean of 16.2.", "The mean plasma frequency is 3.92 eV for the majority spin and 0.05 eV for the minority spin, which add in squares. In these sums the two spins have 0.45 and 0.00 states per eV and atom. With one relaxation time, the current's spin polarisation is 100%, in favour of the majority spin.", "The remaining notes are on the crystal's structure and ground state.", "Learned potentials relaxed some other structures of this formula and put them higher, and DFT didn't calculate them, so one may still be lower."]}, "run_times": {"this_property": ["r²SCAN single point with band energies, 13 runs (8 atoms, 600 k-points, spin-polarised): from 17 s (bands at 66 k-points) to 36 s (bands at 330 k-points) on 16 vCPUs (AMD EPYC), summing to 6.5 min.", "BoltzTraP2, band interpolation and Boltzmann transport, 5 runs (8 atoms, 11 bands): from 9 s (66 irreducible k-points) to 69 s (2,266 irreducible k-points) on 4 vCPUs (AMD EPYC), summing to 2.0 min.", "Together these used 1.9 vCPU-hours."]}}